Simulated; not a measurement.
{"step": "Ta(NH2)Cl5* → Ta(HCl)(NH)Cl4*", "face": "ε-TaN(10-11)", "about": "Part of a network of reactions for the thermal atomic layer deposition of TaN on itself. The slab was cut from the crystal at rev-vdW-DF2's lattice (a = 5.210, c = 2.913 Å), and is 9.2 Å thick, with its lowest 58% of atoms held and N outermost. In rev-vdW-DF2 it had the lowest surface energy of 12 endings with the film's own formula, of 4 low-index faces that aren't polar, each in its smallest cell. In rev-vdW-DF2's tests of this slab with Cl, CO and an adatom, a finer k-mesh than the energies' moved an energy of adsorption by up to 0.02 eV (0.7%), a wider cell (where the site was the same) by 0.006 eV (0.3%), and more held layers by 0.03 eV (1.1%), where the percentages are of those energies' mean size. Vibrations are taken on a rigid slab, so by the reduced mass the stretch of a bond to one of its N, other than H's, can be a quarter or more too low. The film is taken to be this form of the crystal, though it may grow in another, or be amorphous.", "method": "Plane-wave PAW DFT in our DFT code. rev-vdW-DF2 made the structures and vibrations, from starts that learned potentials proposed, and r²SCAN+rVV10, optB88-vdW and RPBE are single points on those structures. optB88-vdW is close kin to rev-vdW-DF2, so their agreement shows little, and RPBE has no dispersion, so it binds large fragments too weakly. A star marks what is adsorbed. Each fragment is alone in its cell on a clean face, where a film that grows is crowded and rough. Energies are electronic, with no zero-point energy unless they say so. The slab is Ta48N48, with its lowest 56 atoms held, in a cell of 1.12 nm² by 27.5 Å, with a dipole correction. Its k-mesh is 2×2 shifted for structures and 3×3 shifted for energies, which are extrapolated from a Gaussian smearing of 0.2 eV. Each energy had a search for lower electronic states. rev-vdW-DF2's also tested for a magnet, and the other methods have spin only where it found one. Wavenumbers are with the slab held still, so by the reduced mass the stretch of a bond to one of its atoms is too low, by up to about half where that atom is much the lighter. Reactants and products are each at their lowest found, and apart, from runs that aren't among those timed here. Atoms count as bonded within 1.22 times the sum of their covalent radii plus 0.1 Å, and hollows of different stacking aren't told apart.", "search": "The learned potential PET-MAD began 36 scans and 80 guesses with the bonds half made, and refined the lowest, which it also tried at 24 other places. Another learned potential climbed from 32 copies of the lowest tops. DFT tried 4 of the lowest paths, and a lower one may exist. Moves between sites and conformers are taken to be faster than the step. One calculator jumped between all these structures, which is the likely cause of any warning on its trajectory's energy.", "known_errors": ["Against 15 barriers of small molecules on Ru, Rh, Ir and NiAl, derived from measurements (three are those of functionals that match molecular beams, one of them RPBE), the mean absolute error was 0.41 eV (46% of the mean size) in rev-vdW-DF2, 0.50 (55%) in r²SCAN+rVV10, 0.35 (39%) in optB88-vdW and 0.16 (18%) in RPBE. On average rev-vdW-DF2 put the 7 from the gas 0.56 eV (77%) too low, the 5 splittings on the surface 0.29 eV (31%) too low and the 3 recombinations 0.28 eV (22%) too high. In rev-vdW-DF2, 29 differences between them of over 0.2 eV (0.87 on average) were 58% off, and 86% had the right sign. So rev-vdW-DF2 missed our pass mark (0.2 eV and 25%, with differences under 50% off and 85% right in sign). RPBE met it. Trends between faces are barely tested. No measured case had a halogen, a precursor or a large ligand, or was on Mo or a silicide.", "In all 26 whole reactions that were checked against tabulated enthalpies (of metal halides, carbonyls and RuO₄), all four methods put the way from the gaseous precursor to the film too far uphill, by a mean 1.6 to 1.9 eV a molecule (47% to 57% of the mean size). Their spread doesn't show this error, and how it's shared among the steps is unknown.", "A random 162 steps were searched again on PET-MAD alone, about three times as hard and from another seed. In rev-vdW-DF2 its top was over 0.1 eV lower (about 14% of a typical barrier) in 24, and that much higher in 11. Only 10 of the lower ones were converged saddles that lead to the products, and those were at most 0.5 eV lower.", "As a test of the program alone, VASP made r²SCAN+rVV10 single points on the same structures for 1099 steps of smaller fragments without spin. Its barriers differed from our DFT code's by a mean 0.004 eV (0.6% of their mean size), and by at most 0.03."], "outcome": "The top is a saddle that was converged on DFT's forces, with a negative curvature along its mode. DFT relaxations from its two sides gave the structures before and after it. Those could stop at 0.05 eV/Å, so either may be a shelf and no true minimum.", "top_above_the_reactants_eV": {"rev-vdW-DF2": 1.86, "r²SCAN+rVV10": 2.0, "optB88-vdW": 1.85, "RPBE": 1.44, "range": "0.56 eV, 31% of their mean size (0.15 eV without RPBE)"}, "reaction_energy_eV": {"rev-vdW-DF2": 0.48, "r²SCAN+rVV10": 0.53, "optB88-vdW": 0.53, "RPBE": 0.92, "range": "0.44 eV, 72% of their mean size (0.05 eV without RPBE)", "signs": "agree"}, "rates": {"about": "By transition-state theory, at kT/h over the highest in free energy of the top and the two sides, with no tunnelling, diffusion or count of equivalent paths. Where two fragments meet, a constant is per site, and is to be multiplied by both coverages. The adsorbate's atoms vibrate harmonically on a rigid slab, with imaginary modes and those under 50 cm⁻¹ raised to that, which understates the entropy of what is loosely bound.", "°C": [200, 300, 400], "forward": {"rev-vdW-DF2_zero_point_change_to_the_top_eV": -0.19, "rev-vdW-DF2_prefactor_over_the_top_at_300_°C_per_s": "5.8e+13", "log10_rate_constant_per_s": {"rev-vdW-DF2": [-4.1, -0.9, 1.3], "r²SCAN+rVV10": [-5.6, -2.1, 0.3], "optB88-vdW": [-4.0, -0.8, 1.4], "RPBE": [0.4, 2.8, 4.5], "range": [6.0, 4.9, 4.2], "range_without_RPBE": [1.6, 1.3, 1.1]}}, "backward": {"rev-vdW-DF2_zero_point_change_to_the_top_eV": -0.04, "rev-vdW-DF2_prefactor_over_the_top_at_300_°C_per_s": "1.7e+13", "log10_rate_constant_per_s": {"rev-vdW-DF2": [-1.0, 1.5, 3.3], "r²SCAN+rVV10": [-1.9, 0.7, 2.6], "optB88-vdW": [-0.3, 2.0, 3.7], "RPBE": [8.2, 9.1, 9.7], "range": [10.1, 8.4, 7.1], "range_without_RPBE": [1.6, 1.3, 1.1]}}}, "in_rev-vdW-DF2": {"apart": {"Ta(NH2)Cl5*": "Ta to 1 Ta; Cl to 2 Ta; Cl to 1 Ta; N to 1 Ta", "Ta(HCl)(NH)Cl4*": "Ta to 1 N and 3 Ta; Cl to 1 Ta (×3); N to 2 Ta"}, "along_the_path": {"before": {"eV_against_the_top_on_the_structures_mesh": -1.67, "parting_N7–H8_Å": 1.02, "forming_Cl6–H8_Å": 2.95, "bonded": "Cl to 2 Ta; Cl to 1 Ta"}, "top": {"eV_against_the_top_on_the_structures_mesh": 0.0, "parting_N7–H8_Å": 1.69, "forming_Cl6–H8_Å": 1.41, "bonded": "Cl to 2 Ta; Cl to 1 Ta"}, "after": {"eV_against_the_top_on_the_structures_mesh": -0.09, "parting_N7–H8_Å": 2.72, "forming_Cl6–H8_Å": 1.3, "bonded": "Cl to 2 Ta; Cl to 1 Ta"}}, "at_the_top": {"bonds_to_the_slab_Å": {"Cl3–Ta(s)": [2.58, 2.83], "Cl5–Ta(s)": [2.48]}, "own_bonds_Å": {"Ta1–Cl2": 2.29, "Ta1–Cl3": 2.62, "Ta1–Cl4": 2.3, "Ta1–Cl5": 2.69, "Ta1–Cl6": 2.69, "Ta1–N7": 1.79, "Ta1–H8": 2.23, "Cl6–H8": 1.41, "N7–H9": 1.02}, "bader_charge_e": -0.8, "bader_charges_e": {"Ta1": 2.35, "Cl2": -0.51, "Cl3": -0.68, "Cl4": -0.52, "Cl5": -0.65, "Cl6": -0.4, "N7": -1.15, "H8": 0.35, "H9": 0.42}, "work_function_eV": {"clean": 4.28, "with_it": 4.44}, "d_band_centre_of_the_bonded_atoms_when_clean_eV": 0.84, "largest_move_of_a_slab_atom_Å": 0.09, "wavenumbers_cm-1": "318i 15 30 44 59 64 77 85 102 116 124 128 140 161 194 209 253 260 366 372 476 539 600 649 906 1713 3509", "structure_Å": "Ta1 0.00 0.00 3.54; Cl2 -2.27 -0.08 3.78; Cl3 -0.42 1.42 1.37; Cl4 0.62 -1.57 5.10; Cl5 -0.11 -2.14 1.91; Cl6 2.53 0.21 2.66; N7 0.51 1.51 4.37; H8 1.95 1.09 3.59; H9 0.70 2.39 4.84; Ta(s) -1.70 0.25 -0.87; Ta(s) 0.57 2.85 -0.52; Ta(s) 0.55 -2.31 -0.47"}}, "run_times": ["a search for a fragment's poses with the learned potential PET-MAD (105 atoms): 938 s on 16 vCPUs (AMD EPYC).", "a search for a step's saddles with the learned potential PET-MAD (105 atoms): 3,714 s on 16 vCPUs (AMD EPYC).", "rev-vdW-DF2 search for a saddle and its ends in our DFT code, with the learned potential PET-MAD choosing the steps, 2 runs (105 atoms): 1,524 to 3,352 s each on 16 vCPUs (Intel Xeon).", "rev-vdW-DF2 relaxation of a slab in our DFT code (96 atoms): 72 s on 16 vCPUs (AMD EPYC).", "rev-vdW-DF2 single point on a slab in our DFT code, with a search for lower electronic states, 3 runs (96 to 105 atoms): 88 to 746 s each on 16 vCPUs (AMD EPYC, Intel Xeon).", "r²SCAN+rVV10 single point on a slab in our DFT code, with a search for lower electronic states, 2 runs (96 to 105 atoms): 280 to 369 s each on 16 vCPUs (AMD EPYC).", "optB88-vdW single point on a slab in our DFT code, with a search for lower electronic states, 2 runs (96 to 105 atoms): 127 to 439 s each on 16 vCPUs (Intel Xeon).", "RPBE single point on a slab in our DFT code, with a search for lower electronic states, 2 runs (96 to 105 atoms): 103 to 107 s each on 16 vCPUs (AMD EPYC, Intel Xeon).", "searches for saddles and their ends with a learned potential, and not DFT (105 atoms): 44 s on one shared H100.", "rev-vdW-DF2 force constants of an adsorbate by finite differences in our DFT code, 2 runs (105 atoms): 578 to 710 s each on 16 vCPUs (AMD EPYC)."]}